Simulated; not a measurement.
{"material": "amorphous La₅₁Ti₄₉ oxide", "family": "optical oxide films and glasses", "design": {"base": "Ti", "second": "La", "second_percent": 51, "third": null, "third_percent": 0, "fourth": null, "fourth_percent": 0}, "nominal_atomic_percent": {"La": 18.58, "O": 63.57, "Ti": 17.85}, "method": "The learned potential PET-MAD-S 1.6 cooled 6 melts of about 97 atoms (starting temperature 3600 to 4000 K) at 80 to 89 K/ps, with its pressure corrected to DFT's, to 45% of their starting temperature, and then to 300 K in a few ps. r²SCAN+rVV10 then relaxed each glass's atoms and volume at 0 K. Springs kept the hot anions from pairing. So fast a quench leaves more disorder than a real glass has, and the composition may really crystallise or unmix. VASP then calculated the cells in r²SCAN+rVV10 at one k-point, without spin. A learned potential proposes how the ions follow a strain or a field, and directions in which it slides are pinned. That can leave one cell's modulus a fifth too high. The moduli are Voigt's averages, an upper bound. Neighbours are counted within 1.32 times the cation's usual distance to its three nearest anions, and their means are over the cations. The mean bond length averages each kind of bond's median. The formation energy is from the elements' crystals and molecules, with no correction. The electrons' responses are plain r²SCAN's. The spectrum is of independent electrons on a finer mesh, with the empty bands raised by HSE06's shift. Tauc's line is fitted where α is 30,000 to 200,000 per cm, and no gap is given where it ends well below the cells' lowest transitions. The index is at 633 nm, from ε∞ in a finite field, with that spectrum's dispersion.", "check_against_measurements": {"summary": "Against measurements on dense films and bulk glasses of oxides and oxynitrides, this method's mean error, and its root-mean-square error in a change, were: density 1% low and 5% (45 cases); Young's modulus 18% low and 21% (29 cases); index 1% high and 3% (34 cases); dielectric constant κ 3% low and 37% (76 cases); Tauc gap 13% low and 23% (31 cases, and 1 with no value). Over amorphous materials of all sorts, they were 1% high and 2% for 50 bond lengths, and 1% high and 13% for 53 coordination numbers. No formation energy or thermal conductivity was compared.", "properties": {"density": {"bar": "met", "least_change_taken_as_resolved": "12%"}, "Young's modulus": {"bar": "missed, with an error in a change of 21% (23% among films), against a bar of 11% and 64% for predicting no change", "least_change_taken_as_resolved": "26%"}, "refractive index": {"bar": "missed, with an error in a change of 4.1% among films, against a bar of 3.5% and 19% for predicting no change", "least_change_taken_as_resolved": "7%"}, "dielectric constant κ": {"bar": "missed, with an error in a change of 37% (45% among films), against a bar of 15% and 90% for predicting no change", "least_change_taken_as_resolved": "57%"}, "Tauc gap": {"bar": "missed, with an error in a change of 23%, against a bar of 9% and 39% for predicting no change", "least_change_taken_as_resolved": "26%"}, "mean bond length": {"bar": "missed, with an error in a change of 2.7% among films, against a bar of 2% and 22% for predicting no change", "least_change_taken_as_resolved": "4%"}, "mean coordination number": {"bar": "missed, with an error in a change of 13% (15% among films), against a bar of 10% and 69% for predicting no change", "least_change_taken_as_resolved": "17%"}}}, "known_limit": "In the comparison with measurements, five of nine films with much La or Zr had a calculated κ of 1.6 to 1.8 times the measured one, though two of LaLuO₃ had a third too little. So a rise in κ that comes from adding either may not be real.", "density_g_per_cm3": {"mean": 5.262, "standard_error": 0.046, "cells": 6}, "youngs_modulus_gpa": {"mean": 93.514, "standard_error": 2.804, "cells": 6}, "refractive_index": {"mean": 2.146, "standard_error": 0.01, "cells": 4}, "static_dielectric_constant": {"mean": 23.775, "standard_error": 1.287, "cells": 4}, "tauc_gap_ev": {"mean": 4.588, "standard_error": 0.038, "cells": 4}, "mean_coordination": {"mean": 6.302, "standard_error": 0.102, "cells": 6}, "mean_bond_length_angstrom": {"mean": 2.26, "standard_error": 0.01, "cells": 6}, "formation_energy_ev_per_atom": {"mean": -3.605, "standard_error": 0.005, "cells": 6}, "neighbours": {"La": {"O": {"number": 7.454, "median_distance_angstrom": 2.5}}, "O": {"La": {"number": 2.176, "median_distance_angstrom": 2.5}, "Ti": {"number": 1.435, "median_distance_angstrom": 1.896}}, "Ti": {"O": {"number": 5.106, "median_distance_angstrom": 1.896}}}, "spectrum": {"note": "Near and below the gap it includes the defect states that so fast a quench leaves.", "photon_energy_ev": [3.6, 4.1, 4.6, 5.1, 5.6, 6.1, 6.6, 7.1, 7.6], "epsilon_2": [0.0, 0.0, 0.025, 0.726, 2.523, 4.244, 4.441, 4.854, 5.215]}, "notes_on_the_results": {"remarks": ["HSE06's highest filled and lowest empty levels at Γ, which may be a defect's, lie 4.66, 4.48, 4.51, 4.78 eV apart in the cells. It puts the six levels on each side of the gap 1.20 eV further apart, on average, than r²SCAN does.", "Tauc's line is fitted to the cells' mean r²SCAN spectrum of independent electrons, raised by that much, where α is 30,000 to 200,000 cm⁻¹. α first reaches 10,000 cm⁻¹ at 4.80 eV and 100,000 cm⁻¹ at 5.20 eV.", "The cells' own indices are 2.165, 2.156, 2.148, 2.117, and those cells' mean density is 5.235 g/cm³."]}, "run_times": ["melt and quench on the learned potential PET-MAD-S 1.6, 6 runs (96 to 99 atoms): 5,358 to 8,817 s each on 4 vCPUs (AMD EPYC, Intel Xeon).", "r²SCAN+rVV10 relaxation in VASP, 6 runs (96 to 99 atoms): 507 to 3,261 s each on 16 vCPUs (AMD EPYC, Intel Xeon).", "r²SCAN response to a field in VASP, 4 runs (96 to 99 atoms): 2,466 to 3,696 s each on 16 vCPUs (AMD EPYC).", "r²SCAN+rVV10 force constants in VASP, 4 runs (96 to 99 atoms): 805 to 1,893 s each on 16 vCPUs (AMD EPYC, Intel Xeon).", "r²SCAN+rVV10 elastic constants in VASP, 6 runs (96 to 99 atoms): 1,352 to 4,279 s each on 16 vCPUs (AMD EPYC, Intel Xeon).", "HSE06 levels in VASP, 4 runs (96 to 99 atoms): 352 to 759 s each on 16 vCPUs (AMD EPYC, Intel Xeon).", "r²SCAN optical spectrum in VASP, 4 runs (96 to 99 atoms): 988 to 1,725 s each on 16 vCPUs (AMD EPYC, Intel Xeon)."]}